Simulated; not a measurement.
{"formula": "NaCuInBr6", "space_group": "C2", "property": "effective masses", "method": {"name": "r²SCAN+rVV10 without spin–orbit coupling or phonons, as the bare bands' conductivity masses, averaged over each edge's carriers at 300 K", "program": "The DFT code and BoltzTraP2 26.3.1"}, "notes": ["A carrier's mass is the harmonic mean over directions.", "The distance to the next band is the least at one k-point, among the states within 0.1 eV of the edge.", "Spin–orbit coupling on its heavy atoms can change the masses markedly.", "The moments are held in their order, which a real crystal may have lost at 300 K. Another order, even of nearly the same energy, can halve or double a heavy mass.", "Values are capped at 50 mₑ. A heavier mass is only rough, and the interpolation's noise can make it far too light.", "The remaining notes are on the crystal's structure and ground state.", "Without a U, the gap in r²SCAN+rVV10 of a compound with moments on an open d shell can be several times too narrow.", "r²SCAN+rVV10 can choose the wrong magnetic order, or give one to a crystal that really has none."], "caution": "Some of these results are doubtful; see the notes after them.", "structure": {"cell": {"a": 6.551, "b": 11.906, "c": 6.425, "beta": 92.17}, "sites": [["Na", "2a", 0, 0, 0], ["Cu", "2b", 0, 0.6674, 0.5], ["In", "2b", 0, 0.3406, 0.5], ["Br", "4c", 0.1483, 0.5028, 0.266], ["Br", "4c", 0.1732, 0.8156, 0.2522], ["Br", "4c", 0.1928, 0.1765, 0.2767]], "relaxed_in": "r²SCAN+rVV10", "starting_structure": "a calculated one from the Alexandria database"}, "values": {"electron_mass_mₑ": 8.2, "electron_masses_by_direction_mₑ": {"along a": 3.8, "along b": 11, "normal to the ab plane": "over 50"}, "electron_density_of_states_mass_mₑ": 7.8, "effective_density_of_conduction_states_at_300_K_per_cm3": 5.5e+20, "distance_to_the_next_conduction_band_of_its_spin_eV": 2.05, "hole_mass_mₑ": 6.4, "hole_masses_by_direction_mₑ": {"along b": 2.8, "along [10−1]": 11, "along [101]": 42}, "hole_density_of_states_mass_mₑ": 5.6, "effective_density_of_valence_states_at_300_K_per_cm3": 3.3e+20, "distance_to_the_next_valence_band_of_its_spin_eV": 0.27}, "ground_state": {"method": "r²SCAN+rVV10", "program": "dft", "energy_above_hull_meV_per_atom": 44, "magnetic_order": "antiferromagnetic", "kind_of_order_is_decided_in_this_method": false}, "notes_on_the_results": {"notes": ["Electrons: 3.84 mₑ along a, 11.1 along b and 60 normal to the ab plane, with a harmonic mean of 8.16. Their density-of-states mass, with all bands and valleys, is 7.83 mₑ. At the edge's own wavevector, the next band of its spin lies 2.54 eV higher. Among the states within 0.1 eV of the edge, that vertical distance falls to about 2.05 eV.", "The gap of these bands, 0.45 eV, is well under HSE06's, 1.92, but HSE06 can overstate the gaps of such compounds, so either may be the nearer.", "The magnetic cell is twice as large as the crystal's primitive cell. That folds the bands, so the next band can be the same one, brought from another wavevector.", "The remaining notes are on the crystal's structure and ground state.", "The crystal's relaxation began in space group P312 with 9 atoms in the primitive cell, and didn't keep that symmetry.", "The magnetic order is undecided, since the lowest states are too close to rank with confidence."], "on_the_method": {"known_error": "We have no test on magnets or on bands as narrow as its electrons' and holes', whose masses depend strongly on the functional, and whose real carriers often hop as small polarons."}}, "run_times": {"this_property": ["r²SCAN+rVV10 single point with band energies, 6 runs (18 atoms, 108 k-points, spin-polarised): from 31 s (bands at 1 k-point) to 3.2 min (bands at 320 k-points) on 16 vCPUs (Intel Xeon), summing to 12 min.", "BoltzTraP2, band interpolation and Boltzmann transport (18 atoms, 8 bands, 316 irreducible k-points): 6 s on 4 vCPUs (AMD EPYC).", "Together these used 3.1 vCPU-hours."]}}